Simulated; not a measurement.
{"formula": "Ba2ScSbO6", "space_group": "Fm-3m", "property": "point defect", "of": {"defect": "Mg on Sc's site"}, "method": {"name": "HSE06 supercell at one k-point, with the atoms held where r²SCAN left them after a search in PBEsol, and corrected for its size", "program": "VASP 6.6.1, with our DFT code for the band gap and the permittivities, and pydefect 0.10.1 for the correction", "known_error": "Only two deep acceptors' levels were checked, which were 0.06 and 0.13 eV deeper than measured; it binds localised holes less deeply than our study in r²SCAN, by up to 2 eV in the widest gaps."}, "notes": ["Charges from +1 to −1 were calculated, in a supercell of 60 atoms whose images lie 10.1 Å apart. There, at one mean-value k-point, away from Γ, VASP relaxed ten defect structures with PBEsol, and then, with r²SCAN, the best at each charge that the defect held. A relaxation stops, often at its first step in the second functional, once it is predicted to gain under 4 meV more in the first or 8 meV in the second, and that gain is counted. One that runs out of steps may have up to 50 meV left. The size correction (after Kumagai and Oba) uses a static permittivity of 20.", "VASP then ran HSE06 on three of the defect's structures and on the perfect cell, with the atoms held. Those are the states that were stable in r²SCAN or might become so, and the hybrid hasn't tested any other charge. The valence-band top is the perfect cell's highest level, moved by r²SCAN's step from its k-point to the true top, and the gap of 5.3 eV is HSE06's by our DFT code. These values leave out spin–orbit coupling, which hardly changes the ground state's gap.", "This Mg has no valence electron left to give once the defect's charge is −1, so at +1 the further holes are on the host's atoms. Only the nearest neighbours are listed, so longer bonds may be left out.", "The remaining notes are on the crystal's structure and ground state.", "The gap in r²SCAN is typically 20 to 30% too narrow, by our tests."], "caution": "Some of these results are doubtful; see the notes after them.", "structure": {"cell": {"a": 8.221}, "sites": [["Ba", "8c", 0.25, 0.25, 0.25], ["Sc", "4a", 0, 0, 0], ["Sb", "4b", 0.5, 0.5, 0.5], ["O", "24e", 0.257, 0, 0]], "relaxed_in": "r²SCAN", "starting_structure": "a calculated one from the Materials Cloud three-dimensional crystals database, as copied in the data set Massive Atomic Diversity"}, "values": {"host_band_gap_eV": 5.34, "stable_charges": null, "transition_levels": [{"charges": "+1/0", "above_valence_band_eV": null, "below_conduction_band_eV": null}, {"charges": "0/-1", "above_valence_band_eV": null, "below_conduction_band_eV": null}]}, "ground_state": {"method": "r²SCAN", "program": "our DFT code", "energy_above_hull_meV_per_atom": 0, "magnetic_order": "none"}, "notes_on_the_results": {"notes": ["As the Fermi level rises through the gap, the defect's charge seems to go from +1 to 0, then −1. (+1/0) isn't settled: at a charge of 0, the study in r²SCAN, with self-interaction taken out, traps its hole, and the hybrid binds it less than that study does, and by under 0.6 eV if at all, on a structure from that study. The charge of +1 may not be stable at all, since the state at a charge of 0 may lie lower. (0/−1) isn't settled: at a charge of 0, the study in r²SCAN, with self-interaction taken out, traps its hole, and the hybrid binds it less than that study does, and by under 0.6 eV if at all, on a structure from that study. Whatever that state's energy, the charges +1 and −1 cross 0.34 eV above the valence-band top and 5.01 eV below the conduction-band bottom, so the acceptor level is at least that deep.", "Counting from the valence-band top, the study from r²SCAN's energies, in the same gap, has (0/−1) at 0.67 eV. That study's energy at a charge of 0 isn't plain r²SCAN's, whose self-interaction tends to spread a carrier. The trapped hole's energy is taken from its orbital, as calculated in the same structure without that carrier.", "At a charge of −1, it has 6 O at 2.13 Å, where Sc had 6 O at 2.11 Å. At a charge of +1, it has 6 O at 1.96 to 2.19 Å, where Sc had 6 O at 2.11 Å, and lies 0.3 Å off the site, and one O atom has moved 1.4 Å off its site, and two O have formed a bond of 1.53 Å.", "At a charge of +1, HSE06 leaves a force of 1.2 eV/Å, net of any in the perfect cell, on an atom, so that state might gain up to some tenths of an eV by relaxing. With self-interaction taken out, the study in r²SCAN traps a hole 0.67 eV from the valence-band top, at a charge of 0. Methods can differ by half an eV or more on such a carrier, even on one structure.", "These further numbers aren't settled. A state at a charge of 0 isn't counted, since a carrier is bound less than in r²SCAN with its self-interaction taken out. If it is counted, then by HSE06's own states, at +1, 0 and −1, (+1/0) lies 0.34 eV above the valence-band top, and (0/−1) lies 0.34 eV above the valence-band top.", "No starting structure put a second hole into the first one's distortion, so a state with two may lie lower than any here, which would deepen its level or add one.", "HSE06 often makes so wide a gap too narrow, by a few tenths of an eV or, in the widest, by over 2 eV, so levels may lie further from one edge or both than is given, and one just inside the true gap may be missed."]}, "run_times": {"this_property": ["Our DFT code, HSE06 single point (10 atoms, 4×4×4 k-mesh): 12 s on 16 vCPUs (Intel Xeon).", "Our DFT code, r²SCAN single point with band energies (10 atoms, 5×5×5 k-mesh, bands at 4 k-points): 8 s on 4 vCPUs (Intel Xeon).", "Our DFT code, r²SCAN DFPT Γ-point phonons, permittivity and Born charges with their ground state (10 atoms, 4×4×4 k-mesh, further k-points of its own for the field's response): 37 s on 4 vCPUs (AMD EPYC).", "pydefect, finite-size charge corrections, 15 runs: 2 to 3 s each on 4 vCPUs, summing to 31 s.", "Its runs, timed or not, include those on the perfect crystal, and the semilocal search for the defect's structures."]}}